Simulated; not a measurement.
{"material": "amorphous Al₀.₉Be₀.₁O₁.₂₄N₀.₁₄ on GaN", "family": "amorphous insulators on GaN and silicon carbide", "design": {"channel": "GaN", "host": "Al", "guest": "Be", "share": 0.1, "nitrogen": 0.1}, "what": "one cell of amorphous Al₀.₉Be₀.₁O₁.₂₄N₀.₁₄", "formula": "Al47Be5N7O65", "method": "Quenched from the melt with the learned potential PET-MAD, which also gave the vibrations, and relaxed with its cell in r²SCAN (our DFT code). The gap with vibrations is from one snapshot, so its difference from the gap at rest is noisy. A gap is at Γ. It passes over one filled level for every 20 anions, and up to as many empty ones that are spread over fewer than ten atoms. The optical permittivity is from r²SCAN in VASP.", "check_against_measurements": {"summary": "Barriers for holes were compared with 18 photoemission values from three groups, mostly of simple oxides on GaN. A change of insulator within one group's values was 0.63 eV off, against 1.03 eV for predicting no change, but among the metal oxides alone it was hardly better than predicting no change. Barriers for electrons failed the same check (1.6 eV off, no better than no change), and oxynitrides, the interface's own dipole and the other properties are unchecked.", "properties": {"barrier for holes": {"bar": "missed, with an error in a change of 0.63 eV, where 0.5 was allowed and predicting no change gives 1.03", "least_change_taken_as_resolved": "0.65 eV"}}, "failed": {"barrier for electrons": "an error in a change of 1.63 eV, against a bar of 0.50 and 1.60 for predicting no change"}}, "known_limit": "Against 12 measured cases on GaN and SiC, ten of this method's conduction edges were within about 0.8 eV, as often high as low. MgO's was about 3 eV too low, and that of an oxide of Al and Ti 1.5 eV too high. So a change in the barrier for electrons between insulators was no better than predicting none.", "caveats": ["By our own rule, a cell is partly crystallised if its cations' strongest Bragg peak is over half a perfect crystal's. Glassy ones have 0.15 to 0.4 of it, and some lie between.", "The hybrid's gaps of these glasses can miss those of real films by about 2 eV either way. Silica's is 9.9 eV against a measured 8.9 (Afanas'ev and Stesmans, 2000), and MgO's barriers on GaN are 2.3 eV for holes and 0.1 for electrons, against a measured 1.2 and 2.8 (Supardan and colleagues, 2019)."], "quench_ps": 13.8, "partly_crystallised": false, "gap_ev": {"r2scan": 3.985, "hse06": 4.974, "dielectric_dependent_pbe0": 6.72, "dielectric_dependent_pbe0_with_vibrations": 6.498}, "cations": {"Al": {"anions_around": 4.362, "median_bond_angstrom": 1.815}, "Be": {"anions_around": 3.4, "median_bond_angstrom": 1.572}}, "largest_force_left_ev_angstrom": 0.027, "structure_from_learned_potential": {"lattice_angstrom": [[11.271, 0.0, 0.0], [0.0, 11.271, 0.0], [0.0, 0.0, 11.271]], "sites_fractional": [["O", 0.9484, 0.3073, 0.8641], ["O", 0.9186, 0.8964, 0.4577], ["O", 0.4548, 0.1105, 0.8045], ["O", 0.4824, 0.4734, 0.5223], ["Al", 0.737, 0.0904, 0.3048], ["O", 0.2319, 0.1557, 0.8833], ["Al", 0.429, 0.1419, 0.3344], ["O", 0.028, 0.0955, 0.5438], ["Al", 0.7555, 0.583, 0.3078], ["O", 0.1655, 0.9129, 0.8509], ["O", 0.4485, 0.5565, 0.8318], ["O", 0.784, 0.9536, 0.2608], ["Al", 0.3998, 0.2011, 0.9195], ["N", 0.9929, 0.8213, 0.7141], ["Al", 0.6848, 0.0579, 0.7331], ["O", 0.296, 0.1779, 0.6382], ["Al", 0.4944, 0.6483, 0.4117], ["Al", 0.2876, 0.8292, 0.8947], ["Al", 0.7669, 0.3193, 0.6854], ["Al", 0.3372, 0.314, 0.1582], ["Al", 0.6813, 0.2977, 0.9068], ["Be", 0.1891, 0.7871, 0.3934], ["Al", 0.9123, 0.3802, 0.4956], ["Al", 0.135, 0.395, 0.365], ["O", 0.0173, 0.0792, 0.7893], ["Al", 0.0945, 0.459, 0.1432], ["Al", 0.6947, 0.8589, 0.9372], ["O", 0.8787, 0.6897, 0.3137], ["Al", 0.6885, 0.5662, 0.8243], ["O", 0.8175, 0.2177, 0.2558], ["O", 0.0617, 0.5155, 0.2913], ["Al", 0.5632, 0.7829, 0.1691], ["O", 0.8185, 0.4628, 0.6105], ["O", 0.2914, 0.8574, 0.4555], ["Be", 0.2203, 0.645, 0.736], ["O", 0.026, 0.1043, 0.2715], ["Al", 0.3501, 0.8202, 0.5948], ["Al", 0.1203, 0.0539, 0.9173], ["O", 0.4176, 0.3008, 0.291], ["O", 0.0848, 0.7238, 0.4451], ["O", 0.8417, 0.6246, 0.8093], ["O", 0.2816, 0.5427, 0.6666], ["Al", 0.4654, 0.9523, 0.8255], ["Al", 0.2521, 0.2534, 0.7637], ["N", 0.3892, 0.0122, 0.2437], ["O", 0.9621, 0.3399, 0.1401], ["O", 0.3843, 0.4401, 0.0759], ["O", 0.174, 0.9913, 0.0724], ["O", 0.1951, 0.3562, 0.2116], ["O", 0.6224, 0.9514, 0.8276], ["O", 0.0533, 0.5497, 0.7483], ["Al", 0.4602, 0.4288, 0.9289], ["Al", 0.6175, 0.5656, 0.1052], ["O", 0.7708, 0.1123, 0.4581], ["O", 0.7237, 0.1968, 0.7891], ["N", 0.85, 0.8838, 0.9069], ["O", 0.5928, 0.1409, 0.3348], ["O", 0.4408, 0.6962, 0.5573], ["N", 0.1931, 0.6114, 0.1239], ["Al", 0.9302, 0.2471, 0.0022], ["O", 0.644, 0.5891, 0.4221], ["Al", 0.394, 0.416, 0.4035], ["Al", 0.177, 0.4426, 0.6014], ["Al", 0.3279, 0.0284, 0.0988], ["O", 0.6645, 0.3206, 0.5554], ["Al", 0.9778, 0.5963, 0.4073], ["Be", 0.2992, 0.2269, 0.505], ["N", 0.4742, 0.664, 0.0837], ["Al", 0.4463, 0.564, 0.661], ["O", 0.7246, 0.41, 0.8071], ["O", 0.0263, 0.7133, 0.9934], ["O", 0.2245, 0.7714, 0.6749], ["O", 0.0449, 0.4752, 0.5125], ["N", 0.255, 0.374, 0.4728], ["O", 0.6124, 0.8815, 0.0653], ["O", 0.646, 0.7082, 0.8946], ["Al", 0.0542, 0.4114, 0.8287], ["O", 0.8525, 0.4739, 0.3816], ["Al", 0.0961, 0.1402, 0.4086], ["Al", 0.141, 0.6099, 0.9716], ["Al", 0.9843, 0.788, 0.554], ["Al", 0.796, 0.3428, 0.1684], ["O", 0.5344, 0.2847, 0.951], ["O", 0.486, 0.78, 0.3136], ["O", 0.4476, 0.1847, 0.4911], ["Al", 0.1119, 0.7535, 0.1558], ["Al", 0.3534, 0.5802, 0.156], ["O", 0.0039, 0.8652, 0.1967], ["Al", 0.8839, 0.8474, 0.3042], ["O", 0.4272, 0.7947, 0.8316], ["O", 0.3718, 0.9495, 0.9667], ["Al", 0.911, 0.5759, 0.6762], ["O", 0.6149, 0.4949, 0.9683], ["O", 0.8962, 0.2637, 0.6113], ["O", 0.82, 0.0066, 0.6697], ["Al", 0.3576, 0.8764, 0.3131], ["Al", 0.8802, 0.0329, 0.5278], ["O", 0.6112, 0.5654, 0.6793], ["Al", 0.0194, 0.1954, 0.6809], ["O", 0.7753, 0.274, 0.0287], ["N", 0.1227, 0.3247, 0.7071], ["Al", 0.4338, 0.1003, 0.6393], ["O", 0.2463, 0.1459, 0.4034], ["O", 0.4067, 0.9456, 0.6662], ["Be", 0.9571, 0.231, 0.2647], ["O", 0.2365, 0.6776, 0.8748], ["Al", 0.6201, 0.1796, 0.4911], ["O", 0.3531, 0.3384, 0.8465], ["Be", 0.128, 0.8458, 0.7379], ["O", 0.9969, 0.1077, 0.0243], ["Al", 0.9267, 0.7482, 0.8703], ["O", 0.6778, 0.6773, 0.1984], ["O", 0.7083, 0.4655, 0.1945], ["Al", 0.0377, 0.0132, 0.1467], ["Al", 0.6502, 0.4846, 0.5478], ["O", 0.5921, 0.0855, 0.6144], ["O", 0.2238, 0.8026, 0.2597], ["O", 0.4009, 0.5519, 0.3129], ["Al", 0.4931, 0.6823, 0.9186], ["O", 0.0984, 0.4594, 0.974], ["O", 0.0155, 0.286, 0.3874], ["O", 0.3559, 0.1843, 0.0724], ["O", 0.9029, 0.6583, 0.5468], ["Al", 0.9178, 0.9539, 0.7799]]}, "structure_after_r2scan": {"lattice_angstrom": [[11.517, -0.1, -0.05], [-0.1, 11.297, -0.149], [-0.05, -0.149, 10.996]], "sites_fractional": [["O", 0.9538, 0.2896, 0.8557], ["O", 0.913, 0.8924, 0.4582], ["O", 0.4603, 0.1094, 0.8057], ["O", 0.4809, 0.4661, 0.5267], ["Al", 0.7445, 0.0904, 0.2993], ["O", 0.2328, 0.1561, 0.8821], ["Al", 0.449, 0.1437, 0.3206], ["O", 0.0142, 0.0971, 0.551], ["Al", 0.7546, 0.5844, 0.3091], ["O", 0.165, 0.9118, 0.857], ["O", 0.4419, 0.5578, 0.8316], ["O", 0.7898, 0.952, 0.2561], ["Al", 0.4045, 0.2033, 0.9176], ["N", 0.9923, 0.8199, 0.7166], ["Al", 0.6836, 0.0591, 0.7357], ["O", 0.3064, 0.18, 0.6367], ["Al", 0.4969, 0.6515, 0.4111], ["Al", 0.2888, 0.8315, 0.8896], ["Al", 0.7654, 0.3222, 0.6844], ["Al", 0.3369, 0.3164, 0.1569], ["Al", 0.682, 0.3057, 0.9109], ["Be", 0.1892, 0.79, 0.3903], ["Al", 0.9124, 0.3811, 0.4928], ["Al", 0.1346, 0.391, 0.3635], ["O", 0.0186, 0.0733, 0.7915], ["Al", 0.1003, 0.4577, 0.1407], ["Al", 0.6963, 0.8611, 0.9403], ["O", 0.8799, 0.6859, 0.308], ["Al", 0.6898, 0.5692, 0.827], ["O", 0.8211, 0.2205, 0.2565], ["O", 0.0658, 0.5128, 0.2909], ["Al", 0.5636, 0.7869, 0.1733], ["O", 0.8116, 0.4654, 0.6032], ["O", 0.2934, 0.8536, 0.4562], ["Be", 0.2322, 0.6512, 0.7355], ["O", 0.0151, 0.1004, 0.2753], ["Al", 0.3525, 0.8175, 0.5961], ["Al", 0.1223, 0.056, 0.919], ["O", 0.4196, 0.3012, 0.2904], ["O", 0.0836, 0.7286, 0.4404], ["O", 0.8367, 0.6312, 0.809], ["O", 0.279, 0.5451, 0.6639], ["Al", 0.4695, 0.9528, 0.8273], ["Al", 0.2511, 0.2521, 0.762], ["N", 0.394, 0.0119, 0.2424], ["O", 0.9668, 0.3391, 0.1407], ["O", 0.3847, 0.4418, 0.0759], ["O", 0.1738, 0.0035, 0.0765], ["O", 0.1973, 0.355, 0.2084], ["O", 0.6238, 0.9529, 0.8312], ["O", 0.0385, 0.5438, 0.7557], ["Al", 0.4599, 0.4312, 0.9272], ["Al", 0.6134, 0.5682, 0.1079], ["O", 0.7681, 0.1073, 0.4594], ["O", 0.7205, 0.2019, 0.7893], ["N", 0.85, 0.8827, 0.9132], ["O", 0.6039, 0.1452, 0.3237], ["O", 0.4417, 0.6934, 0.5608], ["N", 0.1939, 0.6091, 0.1217], ["Al", 0.9277, 0.2435, 0.0028], ["O", 0.6418, 0.5859, 0.424], ["Al", 0.3904, 0.4167, 0.4044], ["Al", 0.1762, 0.4397, 0.6006], ["Al", 0.3259, 0.0321, 0.0986], ["O", 0.6604, 0.3174, 0.5557], ["Al", 0.9814, 0.595, 0.4024], ["Be", 0.2935, 0.2202, 0.4998], ["N", 0.4742, 0.6663, 0.086], ["Al", 0.4458, 0.5609, 0.662], ["O", 0.7358, 0.4151, 0.8125], ["O", 0.029, 0.7113, 0.9947], ["O", 0.2272, 0.776, 0.6783], ["O", 0.0452, 0.4749, 0.5128], ["N", 0.2541, 0.3712, 0.4709], ["O", 0.6133, 0.8845, 0.0696], ["O", 0.6436, 0.7112, 0.8954], ["Al", 0.0494, 0.406, 0.826], ["O", 0.8538, 0.4665, 0.3683], ["Al", 0.0835, 0.1391, 0.4165], ["Al", 0.1383, 0.6065, 0.9651], ["Al", 0.9822, 0.7875, 0.5521], ["Al", 0.8058, 0.3532, 0.1794], ["O", 0.5365, 0.291, 0.95], ["O", 0.4864, 0.7848, 0.3195], ["O", 0.4509, 0.1705, 0.4819], ["Al", 0.1119, 0.7507, 0.1521], ["Al", 0.3518, 0.5832, 0.1545], ["O", 0.0074, 0.8627, 0.1957], ["Al", 0.8853, 0.8449, 0.2984], ["O", 0.4277, 0.7943, 0.8305], ["O", 0.371, 0.9513, 0.9654], ["Al", 0.906, 0.5758, 0.6767], ["O", 0.6108, 0.5002, 0.9646], ["O", 0.8949, 0.2722, 0.614], ["O", 0.8167, 0.0056, 0.6758], ["Al", 0.3583, 0.8787, 0.3134], ["Al", 0.874, 0.0287, 0.5302], ["O", 0.6086, 0.5609, 0.6843], ["Al", 0.0073, 0.1997, 0.696], ["O", 0.7801, 0.2829, 0.0309], ["N", 0.1242, 0.3222, 0.7053], ["Al", 0.437, 0.0987, 0.6359], ["O", 0.2281, 0.1399, 0.408], ["O", 0.4106, 0.9447, 0.6656], ["Be", 0.9572, 0.2281, 0.2641], ["O", 0.2364, 0.6795, 0.876], ["Al", 0.6214, 0.1742, 0.4889], ["O", 0.3565, 0.3367, 0.8437], ["Be", 0.1256, 0.8455, 0.7405], ["O", 0.995, 0.107, 0.0257], ["Al", 0.9266, 0.7498, 0.8739], ["O", 0.6734, 0.6815, 0.2053], ["O", 0.7085, 0.4702, 0.19], ["Al", 0.0368, 0.0117, 0.1467], ["Al", 0.6449, 0.4802, 0.5489], ["O", 0.5927, 0.082, 0.613], ["O", 0.2244, 0.8081, 0.2539], ["O", 0.4004, 0.5533, 0.3154], ["Al", 0.4935, 0.6849, 0.9185], ["O", 0.0964, 0.455, 0.9724], ["O", 0.0142, 0.286, 0.3888], ["O", 0.3613, 0.1859, 0.0723], ["O", 0.907, 0.6541, 0.5427], ["Al", 0.9161, 0.952, 0.7842]]}, "run_times": ["r²SCAN and HSE06 on the channel's crystal in our DFT code (4 atoms): 11 s on 16 vCPUs (Intel Xeon).", "melt, quench and vibrations of the glass with PET-MAD, 6 runs (124 atoms): 2,206 to 2,318 s each on 4 vCPUs (AMD EPYC).", "r²SCAN relaxation of the glass in our DFT code, 6 runs (124 atoms): 86 to 354 s each on 16 vCPUs (AMD EPYC, Intel Xeon).", "levels of the glass in our DFT code, once with HSE06 and twice with dielectric-dependent PBE0, 6 runs (124 atoms): 117 to 276 s each on 16 vCPUs (AMD EPYC, Intel Xeon).", "melt and quench of the insulator on the channel with PET-MAD, 10 runs (312 atoms): 999 to 1,919 s each on 16 vCPUs (AMD EPYC, Intel Xeon).", "r²SCAN relaxation of the stack in our DFT code, 10 runs (402 atoms): 303 to 909 s each on 16 vCPUs (AMD EPYC, Intel Xeon)."]}